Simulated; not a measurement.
{"formula": "YMn9Si2", "space_group": "I4_1/amd", "property": "relaxed structure and formation energy", "method": {"name": "r²SCAN", "program": "dft", "known_error": "On magnetic metals in our tests, it missed measured formation enthalpies by 0.08 eV per atom and volumes by 2% on average. Its competing phases and elements may have used any of our builds. Put on one zero, their energies agreed within 0.13 meV per atom in nine of ten, but about one magnetic run in fifty ended in another state."}, "notes": ["The hull is built from a list of measured and predicted phases of these elements, in the same method. Most of those were relaxed by a learned potential and then loosely by DFT, which in a few left the potential's cell as it was.", "In our tests the cohesive energies of 22 transition metals missed by 0.4 eV per atom on average, and a compound carries its elements' errors in proportion.", "The states at the Fermi level are averaged over about 0.1 eV.", "A label such as Mn1 counts that element's sites, in the structure's order.", "The formation energy is relative to hcp Y (ferromagnetic in r²SCAN, unlike the real metal; the moments lower that metal by about 40 meV per Y atom), antiferromagnetic δ-Mn (lower in r²SCAN than its usual form) and diamond Si.", "Our list of phases has no other structure of this formula, so none was compared.", "r²SCAN can give a metal moments that are too large, or that the real one lacks, and can choose the wrong order.", "r²SCAN's large moments on Mn made several metals' volumes over 5% too large in our tests."], "caution": "Some of these results are doubtful; see the notes after them.", "structure": {"origin_choice": 2, "cell": {"a": 10.456, "c": 6.579}, "sites": [["Y", "4a", 0, 0.75, 0.125], ["Mn", "4b", 0, 0.25, 0.375], ["Mn", "32i", 0.122, 0.0458, 0.1804], ["Si", "8d", 0, 0, 0.5]], "relaxed_in": "r²SCAN", "before_relaxation": {"source": "a guess, made by putting other elements into a known structure and scaling its cell", "space_group": "I4_1/amd", "origin_choice": 2, "cell": {"a": 10.322, "c": 6.691}, "sites": [["Y", "4a", 0, 0.75, 0.125], ["Mn", "4b", 0, 0.25, 0.375], ["Mn", "32i", 0.1237, 0.0443, 0.1834], ["Si", "8d", 0, 0, 0.5]]}}, "values": {"formation_energy_eV_per_atom": -0.241, "energy_above_hull_meV_per_atom": 40, "cohesive_energy_eV_per_atom": 3.78, "band_gap_eV": 0.0, "states_at_fermi_level_per_eV_per_atom": 0.65, "unenhanced_sommerfeld_coefficient_mJ_per_K2_per_mol_of_atoms": 1.52, "density_g_per_cm3": 5.91, "volume_Å3_per_atom": 14.99, "magnetic_order": "ferrimagnetic", "kind_of_order_is_decided_in_this_method": false, "net_moment_μB_per_formula_unit": 3.97, "dimensions_of_bonding": 3, "is_polar": false, "nearest_neighbours_Å": {"Mn–Si": 2.51, "Y–Mn": 3.2}, "neighbours": {"Y": "18 Mn (8 at 3.20, 2 at 3.29 and 8 at 3.37 Å) and 4 Si at 3.59 Å", "Mn1": "4 Si at 2.74 Å, 8 Mn at 2.80 Å and 2 Y at 3.29 Å", "Mn2": "2 Si at 2.51 and 2.56 Å, 8 Mn at 2.55 to 2.83 Å and 2 Y at 3.20 and 3.37 Å", "Si": "10 Mn (4 at 2.51, 4 at 2.56 and 2 at 2.74 Å) and 2 Y at 3.59 Å"}, "lowest_mixture_of_other_formulas": [{"formula": "YMn4Si2", "space_group": "P4_2/mnm", "share_of_atoms": 0.583, "formation_energy_eV_per_atom": -0.482, "structure_is_by_analogy": true}, {"formula": "Mn", "share_of_atoms": 0.417}], "energy_above_that_mixture_meV_per_atom": 40}, "notes_on_the_results": {"notes": ["DFT reaches this structure both by itself and after a learned potential has taken the relaxation's first steps. No distortion of lower symmetry was looked for, except any that an order of spins or orbitals brings, so the crystal may be unstable against one.", "The magnetic order is undecided, since the lowest states are too close to rank with confidence.", "In its magnetic order, a distortion strains the crystal by up to 0.6% and shifts atoms by up to 0.02 Å, which is averaged out in the structure that is given."]}, "run_times": {"relaxation_and_ground_state": ["The learned potential PET-OMat, first guess at the structure, which DFT may not use (24 atoms): 9 s on 4 vCPUs (AMD EPYC).", "r²SCAN single point (24 atoms, 32 k-points, spin-polarised): 54 s on 4 vCPUs (Intel Xeon).", "r²SCAN single point, 184 runs (spin-polarised): from 6 s (24 atoms, 96 k-points, light settings) to 2.4 min (48 atoms, 108 k-points, light settings) on 16 vCPUs, summing to 2.2 h.", "r²SCAN relaxation, 15 runs (24 atoms, spin-polarised): from 17 s (160 k-points, 6 steps) to 4.0 min (160 k-points, 10 steps) on 16 vCPUs, summing to 23 min.", "r²SCAN single point (24 atoms, 32 k-points, spin-polarised): 2.2 min on 4 vCPUs (Intel Xeon).", "r²SCAN single point, 3 runs (24 atoms, 96 k-points, spin-polarised, light settings): 33 to 36 s each on 16 vCPUs (Intel Xeon), summing to 1.7 min.", "r²SCAN single point with band energies (24 atoms, 256 k-points, bands at 124 k-points, spin-polarised): 2.8 min on 16 vCPUs (Intel Xeon).", "Together these used 43 vCPU-hours."]}}